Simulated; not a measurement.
{"formula": "MgScGaO4", "space_group": "Imma", "property": "phonon spectrum", "method": {"name": "harmonic phonons by finite displacements in r²SCAN", "program": "The DFT code for the forces and phonopy 4.13 for the interpolation, with our own scripts for the force constants and sums", "known_error": "In our tests of r²SCAN on insulators without moments, the highest optical frequency at Γ, without any longitudinal shift, was typically 1.3% from the measured one (91 crystals) and the entropy at 298 K 1.2% (62), with nine in ten within about 6 and 4%, but one soft polar mode was 30% too low."}, "notes": ["The force constants are from frozen waves at 5 distinct wavevectors, on a superlattice that is at least 11 Å across.", "The LO–TO splitting is from Born charges and ε∞ found by perturbation theory with r²SCAN.", "The optical frequencies at Γ are without the shift of the longitudinal modes.", "The sums over the modes are given whether or not the crystal survives to each temperature, and leave out anharmonicity and thermal expansion.", "An instability between the calculated wavevectors could be missed, as could a weak one to a uniform strain.", "The Debye temperature is that of a Debye spectrum with the same mean frequency, and can lie far from the usual one, which rests on the sound waves.", "The dispersion's lines are in the reciprocal axes of the conventional cell, and run from Γ up to the wave that doubles the primitive cell. A point with * is interpolated, which is least sure for the lowest branches, and can make a real mode imaginary. At ζ = 0 the longitudinal modes have their shift for that direction.", "Wavevectors q are in the reciprocal axes of the conventional cell.", "The remaining notes are on the crystal's structure and ground state.", "The gap in r²SCAN is typically 20 to 30% too narrow, by our tests."], "values": {"has_imaginary_modes": false, "highest_frequency_cm-1": 742, "optical_frequencies_at_gamma_cm-1": [152, 154, 176, 191, 202, 211, 212, 232, 238, 301, 307, 309, 334, 356, 369, 372, 373, 384, 391, 392, 397, 403, 430, 443, 452, 474, 486, 487, 493, 497, 527, 541, 548, 549, 566, 581, 621, 671, 711], "highest_longitudinal_frequency_at_gamma_cm-1": 742, "frequencies_at_zone_boundary_cm-1": {"q = (1/2, 0, 1/2)": [116, 120, 144, 148, 153, 183, 190, 212, 230, 235, 263, 282, 304, 325, 348, 358, 360, 364, 369, 370, 377, 393, 398, 400, 404, 416, 421, 454, 477, 488, 504, 505, 509, 511, 541, 553, 563, 604, 617, 651, 718, 727], "q = (0, 1/2, 1/2)": [127, 130, 132, 138, 165, 184, 193, 216, 216, 277, 290, 295, 296, 314, 315, 321, 358, 360, 363, 366, 387, 396, 406, 408, 412, 427, 430, 466, 472, 479, 486, 490, 522, 529, 544, 551, 561, 567, 669, 669, 695, 715], "q = (0, 0, 1)": [136, 156, 156, 167, 181, 191, 201, 210, 212, 257, 277, 284, 300, 303, 319, 329, 345, 377, 382, 396, 401, 410, 410, 412, 416, 420, 427, 441, 445, 448, 499, 514, 534, 538, 541, 552, 553, 594, 634, 675, 682, 713], "q = (1/2, 1/2, 0)": [144, 144, 165, 165, 185, 185, 201, 201, 247, 247, 286, 286, 302, 302, 334, 334, 354, 354, 386, 386, 394, 394, 401, 401, 429, 429, 434, 434, 450, 450, 518, 518, 539, 539, 548, 548, 551, 551, 678, 678, 682, 682]}, "dispersion_cm-1": {"(ζ, 0, 0)": {"ζ = 0": [0, 0, 0, 152, 154, 178, 191, 202, 211, 212, 232, 252, 301, 307, 309, 334, 356, 369, 373, 384, 387, 391, 392, 397, 430, 437, 452, 470, 474, 486, 487, 493, 497, 527, 548, 549, 566, 581, 621, 671, 711, 739], "ζ = 1/2*": [99, 126, 167, 170, 181, 185, 185, 198, 199, 229, 244, 282, 297, 334, 344, 355, 365, 366, 373, 376, 383, 391, 397, 403, 411, 424, 434, 453, 469, 475, 483, 511, 515, 524, 541, 545, 564, 608, 614, 663, 714, 718], "ζ = 1": [136, 156, 156, 167, 181, 191, 201, 210, 212, 257, 277, 284, 300, 303, 319, 329, 345, 377, 382, 396, 401, 410, 410, 412, 416, 420, 427, 441, 445, 448, 499, 514, 534, 538, 541, 552, 553, 594, 634, 675, 682, 713]}, "(0, ζ, 0)": {"ζ = 0": [0, 0, 0, 153, 154, 176, 191, 202, 212, 212, 232, 238, 301, 307, 309, 334, 356, 372, 373, 384, 389, 392, 397, 403, 430, 443, 452, 474, 486, 487, 493, 497, 504, 527, 541, 548, 566, 581, 621, 671, 711, 720], "ζ = 1/2*": [120, 134, 144, 172, 175, 184, 188, 222, 229, 236, 240, 284, 303, 315, 324, 354, 358, 361, 362, 381, 383, 395, 406, 406, 414, 427, 427, 451, 457, 486, 490, 514, 524, 542, 544, 550, 551, 568, 666, 680, 686, 704], "ζ = 1": [136, 156, 156, 167, 181, 191, 201, 210, 212, 257, 277, 284, 300, 303, 319, 329, 345, 377, 382, 396, 401, 410, 410, 412, 416, 420, 427, 441, 445, 448, 499, 514, 534, 538, 541, 552, 553, 594, 634, 675, 682, 713]}, "(0, 0, ζ)": {"ζ = 0": [0, 0, 0, 152, 154, 176, 191, 202, 211, 212, 235, 238, 307, 308, 309, 334, 356, 369, 372, 373, 391, 392, 397, 403, 427, 443, 452, 474, 479, 486, 487, 493, 498, 533, 541, 549, 566, 581, 621, 667, 711, 742], "ζ = 1/2*": [94, 97, 147, 163, 176, 183, 183, 186, 206, 220, 248, 259, 298, 305, 330, 357, 366, 378, 378, 381, 396, 398, 409, 410, 412, 414, 421, 466, 474, 479, 491, 496, 508, 518, 536, 557, 563, 613, 613, 661, 711, 725], "ζ = 1": [136, 156, 156, 167, 181, 191, 201, 210, 212, 257, 277, 284, 300, 303, 319, 329, 345, 377, 382, 396, 401, 410, 410, 412, 416, 420, 427, 441, 445, 448, 499, 514, 534, 538, 541, 552, 553, 594, 634, 675, 682, 713]}}, "density_of_states": {"bin_width_cm-1": 40, "percent_of_modes": [0, 0, 2, 5, 10, 6, 4, 5, 8, 13, 11, 6, 7, 10, 3, 1, 4, 4, 1]}, "mean_frequency_cm-1": 389, "mean_frequency_by_element_cm-1": {"Mg": 340, "Sc": 306, "Ga": 240, "O": 459}, "debye_temperature_of_the_mean_frequency_K": 746, "widest_gap_cm-1": 0, "zero_point_energy_meV_per_atom": 72.3, "vibrational_free_energy_meV_per_atom": {"50 K": 72, "100 K": 72, "200 K": 66, "298 K": 53, "600 K": -20, "1000 K": -172}, "vibrational_entropy_J_per_K_mol_atoms": {"50 K": 0.4, "100 K": 2.5, "200 K": 9.0, "298 K": 15.5, "600 K": 30.2, "1000 K": 42.3}, "isochoric_heat_capacity_J_per_K_mol_atoms": {"50 K": 1.2, "100 K": 5.4, "200 K": 13.8, "298 K": 18.5, "600 K": 23.0, "1000 K": 24.2}, "isochoric_specific_heat_at_298_K_J_per_g_K": 0.637, "mean_on_site_force_constant_N_per_m": {"Mg": 184, "Sc": 299, "Ga": 306, "O": 217}, "rms_displacement_along_one_axis_at_298_K_Å": {"Mg": 0.07, "Sc": 0.062, "Ga": 0.06, "O": 0.068}, "rms_displacement_along_one_axis_at_0_K_Å": {"Mg": 0.049, "Sc": 0.039, "Ga": 0.035, "O": 0.051}, "rms_displacement_by_axis_at_298_K_Å": {"Mg": {"a": 0.067, "b": 0.073, "c": 0.068}, "Sc": {"a": 0.067, "b": 0.056, "c": 0.063}, "Ga": {"a": 0.058, "b": 0.061, "c": 0.06}, "O": {"a": 0.068, "b": 0.068, "c": 0.068}}}, "structure": {"cell": {"a": 5.943, "b": 6.068, "c": 8.454}, "sites": [["Mg", "4c", 0.25, 0.25, 0.25], ["Sc", "4a", 0, 0, 0], ["Ga", "4e", 0, 0.25, 0.6293], ["O", "8h", 0, 0.007, 0.2468], ["O", "8i", 0.2435, 0.25, 0.0031]], "relaxed_in": "r²SCAN", "starting_structure": "a calculated one from the Alexandria database"}, "ground_state": {"method": "r²SCAN", "program": "dft", "energy_above_hull_meV_per_atom": 36, "magnetic_order": "none"}, "notes_on_the_results": {"notes": ["The zone's boundary is listed only where a wave doubles the cell. The softest mode there has 35% of its kinetic energy on Sc, 34% on Ga and 25% on O. Sc moves furthest.", "The spectrum has no gap wider than 6 cm⁻¹."]}, "run_times": {"this_property": ["r²SCAN single point, 65 runs: from 9 s (14 atoms, 4×4×4 k-mesh) to 35 s (28 atoms, 32 k-points) on 4 vCPUs (AMD EPYC), summing to 29 min.", "r²SCAN DFPT permittivity and Born charges with their ground state (14 atoms, 4×4×4 k-mesh, further k-points of its own for the field's response): 10 s on 16 vCPUs (AMD EPYC).", "phonopy, phonon spectrum and thermal properties from given force constants (14 atoms): 5 s on 4 vCPUs (AMD EPYC).", "phonopy, phonon density of states from given force constants (14 atoms): 3 s on 4 vCPUs (AMD EPYC).", "phonopy, phonon dispersion from given force constants (14 atoms): 2 s on 4 vCPUs (AMD EPYC).", "Together these used 2.0 vCPU-hours."]}}